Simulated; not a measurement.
{"formula": "Sc2PtAs", "space_group": "Amm2", "property": "orbital make-up of the electronic states", "method": {"name": "r²SCAN, with Löwdin's projections of the states", "program": "our DFT code", "known_error": "In our tests on 61 crystals, our DFT code and VASP agreed within 0.05 eV on a centre and 1 point on a share nine times in ten, but another choice of orbitals often changes a share by 10 to 60% of itself, and typically moves a centre by 0.1 eV, or by 0.3 for an early metal's d and 0.7 for a metal's p."}, "notes": ["Our DFT code projects the states on free atoms' orbitals, made orthogonal by Löwdin's method, and our own script averages over energy, so counts and shares are approximate.", "A shell's centre is the mean energy of the middle 80% of its filled states, over all its element's atoms, and its marks are the means around their 10% and 90% points. Its count includes its share of the bonds, so a formally empty shell has one too.", "Energies are from the Fermi level, and states are counted down to −12 eV, or −17 for Sc 3d, As 4s and As 4p. A shell may have gaps between its marks, so its centre is a mean and needn't be a level. Weight in a distant band can pull a mark far out, and the centre too.", "Densities of states are of both spins, and are converged to about 5%, except beside narrow peaks and in dips. Those at the Fermi level are averaged over about 0.1 eV, so beside a steep edge they take in its tail.", "The rest of the states lies in shells that aren't named, such as most elements' outer s, or in no orbital, as between the atoms. Most metals' empty p shells aren't projected on, so their neighbours' counts and shares take in part of that weight.", "The d shell of Sc is wide enough to take in part of the neighbours' states, so its weight in the filled states and at the Fermi level can be too high.", "These states are calculated without spin–orbit coupling, which would split Pt 5d."], "values": {"filled_shells": {"Sc 3d": {"electrons_per_atom": 1.8, "centre_eV": -2.83, "lower_mark_eV": -6.3, "upper_mark_eV": -0.6}, "Pt 5d": {"electrons_per_atom": 8.9, "centre_eV": -3.97, "lower_mark_eV": -5.1, "upper_mark_eV": -2.4}, "As 4s": {"electrons_per_atom": 1.6, "centre_eV": -12.04, "lower_mark_eV": -12.5, "upper_mark_eV": -8.3}, "As 4p": {"electrons_per_atom": 4.1, "centre_eV": -3.89, "lower_mark_eV": -6.0, "upper_mark_eV": -1.6}}, "states_at_the_fermi_level_per_eV_per_atom": 0.36, "mean_states_per_eV_per_atom_in_ranges_from_the_fermi_level": {"−1.5 to 0 eV": 0.31, "−0.3 to 0 eV": 0.31, "0 to 0.3 eV": 0.48, "0 to 1.5 eV": 0.81}, "shares_at_the_fermi_level_percent": {"Sc 3d": 70, "Pt 5d": 8, "As 4p": 4, "the rest": 18}, "states_at_the_fermi_level_per_eV_per_atom_of_its_element": {"Sc 3d": 0.5, "Pt 5d": 0.11, "As 4s": 0.005, "As 4p": 0.053}}, "structure": {"cell": {"a": 3.999, "b": 3.735, "c": 10.171}, "sites": [["Sc", "2a", 0, 0, 0], ["Sc", "2b", 0.5, 0, 0.2827], ["Pt", "2a", 0, 0, 0.7365], ["As", "2b", 0.5, 0, 0.556]], "relaxed_in": "r²SCAN", "starting_structure": "a calculated one from the Alexandria database"}, "ground_state": {"method": "r²SCAN", "program": "our DFT code", "energy_above_hull_meV_per_atom": 95, "magnetic_order": "none"}, "notes_on_the_results": {"notes": ["Within 1.5 eV of the Fermi level the density of states, per eV and atom and averaged over about 0.1 eV, is highest (1.10) at +0.45 eV. Within 1.5 eV of the Fermi level it is lowest (0.18) at −0.70 eV."]}, "run_times": {"this_property": ["Our DFT code, r²SCAN single point with density of states (4 atoms, 900 k-points, 6,137-point k-mesh for the density of states): 24 s on 16 vCPUs (AMD EPYC)."]}}